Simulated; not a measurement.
{"property": "core-level binding energies and their shifts (XPS)", "surface": "bare β-Si₃N₄(0001)", "species": "MoF6 (molybdenum hexafluoride), after a reaction on the surface. It is split into F3Mo (bonded to the surface's N) and 3 × F (bonded to the surface's Si). Within the adsorbate 3 Mo–F bonds opened. Within the slab 1 Si–N bond opened and 2 Si–N bonds formed.", "structure_from": "r²SCAN+rVV10 in our DFT code relaxed it, after a search with a learned potential. That search was for the whole adsorbate and met this product on the way, so other products may lie lower, and the barrier to it wasn't calculated. In that functional it lies at -7.36 eV from the clean slab and the free adsorbate.", "series": ["Core levels of the products of the adsorption of compounds of Mo on bare β-Si₃N₄(0001), changing the ligands", "Core levels of the products of the adsorption of the compounds MF6 on bare β-Si₃N₄(0001), changing the central atom M", "Core levels of the products of the adsorption of MoF6 on β-Si₃N₄(0001), changing how the surface is ended"], "slab": "The slab was cut from the bulk crystal, with five atomic planes. Its lowest layers are held at the bulk's places, and their cut bonds are capped with H. Its top was annealed with the learned potential PET-MAD-S 1.6, and r²SCAN+rVV10 then chose among several forms. Here its cell has 45 Si, 60 N, 18 H, Mo and 6 F in all, on 1.50 nm², which makes 0.67 of the added species per nm². This is the cleaved face, whose threefold Si and twofold N atoms have states in the gap. The crystal's own narrow channels run straight through the slab, to its held back. The clean face is metastable, as a rearranged form of a slab of 123 atoms lies about 1.5 eV lower in r²SCAN+rVV10.", "definition": "A binding energy is the energy that takes one electron out of that atom's core shell, with the other electrons relaxed and the nuclei held, as in the main line of an X-ray photoelectron spectrum (XPS). It counts from the clean face's vacuum level, with the substrate's own lines held where they are on the clean face, as spectra are aligned in practice. A measured spectrum counts from the sample's Fermi level, and so lies several eV lower, so it's the distances between the lines here, the substrate's included, that compare with one. A shift is this line less the other, so that a positive one is a higher binding energy. Its initial-state part is the change in the depth of the shell's Kohn–Sham level without a hole, and its final-state part is the rest, which is negative where the hole is better screened. Satellites, multiplets and vibrations are left out.", "method": "Plane-wave PAW DFT in VASP 6.6.1, in r²SCAN, HSE06 and PBEsol, all on that one structure, with a cutoff of 450 eV, real-space projectors, Gaussian smearing of 0.05 eV, the Γ point, and the Coulomb kernel cut off across the vacuum. The PAW files are Si_GW, N_GW, H, Mo_sv and F. Each energy is the difference of two self-consistent total energies, with and without the hole (ΔSCF). The hole is spherical and has no spin, and the rest of the core is frozen. The runs have no spin. The electron leaves the slab. Our own classical correction turns the thin slab, with a hole in every cell, into a thick solid with one hole. It treats the hole as a charge in a layered dielectric (after Komsa and Pasquarello, Phys. Rev. Lett. 110, 095505, 2013), whose permittivity is the slab's own answer to a field in r²SCAN. With a hole the bands' fillings are held, with few or no empty bands, so VASP's warnings of too few bands and of their order are expected. The energy is minimised until a step gains under 3 meV, or for at most 16 steps (twice, if those still gain over 30), in PBEsol from the ground state's orbitals, and then in each other functional from the last one's. That aims at the state which grows out of the ground state, though where the hole pulls an empty level down, electrons can drift into it. Charges are Bader's, from critic2, and count the hole's own. They're only a rough guide to a shift, since a hole makes its atom's basin swell, and the border between two atoms of one element moves easily. So a species' gain of Bader electrons overstates what the hole draws from the slab, most of all where its atom is bonded to the surface. A bond here is a distance within about 0.4 Å of the sum of two covalent radii.", "scale": "", "known_errors": "Our lab check was on OH, water and small molecules on oxides, half of them on TiO₂. r²SCAN missed 14 measured shifts between two lines of one element in one sample by 0.30 eV on average, or 11% of their mean size (HSE06 by 0.31 eV and PBEsol by 0.29 eV), and by 1.1 at most, and had the right sign in 14 of the 14 of 0.2 eV or more. It missed 4 distances between lines of unlike elements by 0.34 eV on average, or 0.16% (HSE06 by 0.26 eV and PBEsol by 0.53 eV), and by 0.5 at most. That met our own marks. It had no case like this one, with such a species on this sort of substrate, so these values' errors may be larger. A transition metal's own line in a compound is less sure: r²SCAN missed 6 measured shifts of Ti, Cr, Fe and Co between gases by 0.45 eV on average, or 18% (HSE06 by 0.30 eV). The scale of Mo is set in a metallic crystal, and carries over to other materials less well. On such scales r²SCAN's binding energies of gases were off from measurements by -0.1 to +0.1 eV for Sn, -1.2 to -0.3 eV for Ti, -1.1 to -0.3 eV for Cr, +0.3 to +0.4 eV for Fe and +0.2 to +0.9 eV for Co (at most 0.3%), and no other element was tested. A distance between such a line and another element's has that error too, and shifts between like compounds should be surer. On the molecules by which we chose the PAW files, r²SCAN's shifts differed on average from those of all-electron PySCF, whose whole core relaxes, by 0.17 eV for Mo (3%; 4 molecules; 0.04 eV in the final-state part alone), 0.03 eV for F (3%; 8 molecules; 0.01 eV in the final-state part alone), 0.18 eV for Si (7%; 6 molecules; 0.11 eV in the final-state part alone) and 0.04 eV for N (1%; 8 molecules; 0.02 eV in the final-state part alone). In tests on a few insulators and semiconductors, a line moved by 0.03 eV on average and 0.16 at most with the holes twice as far apart, at the same coverage (21 holes, in PBEsol); by 0.03 eV on average and 0.10 at most with a thicker slab (9 holes, in PBEsol); by 0.01 eV on average and 0.08 at most with a finer k-mesh (15 holes, in PBEsol); by 0.03 eV on average and 0.13 at most with a cutoff of 600 eV and exact projectors (9 holes, in r²SCAN). Between our thin slabs of one compound, the distance of the substrate's own lines from each other varies by up to about 0.4 eV (0.7 in SrTiO₃). No shift of a surface species from a free molecule was checked against measurements, and such a one also has the error of the face's vacuum level. The lines are for this coverage, and include the field of the species in the other cells. In three PBEsol tests outside metals, a quarter of the coverage moved a line by 0.14 to 0.37 eV, or 14 to 27% of the species' change to the vacuum level. A line also depends on its structure: bonds 0.02 Å shorter moved one molecule's Hf 4f by 0.22 eV.", "substrate": {"about": "Its own lines are of a hole on one atom near the clean slab's middle, which is only 3 Å under its outermost atoms, moved by their initial-state shifts to the mean of that element's atoms there.", "binding_energy_eV": {"Si 2p3/2": {"r²SCAN": 106.81, "HSE06": 106.81, "PBEsol": 106.73}, "N 1s": {"r²SCAN": 402.64, "HSE06": 402.66, "PBEsol": 402.81}}, "standard_deviation_of_those_atoms'_levels_in_r²SCAN_eV": {"Si": 0.15, "N": 0.25}, "electronic_permittivity_in_the_slab's_middle_in_r²SCAN": 4.4, "change_of_the_vacuum_level_from_the_clean_face's_in_r²SCAN_eV": -0.26}, "lines": [{"line": "Mo 3d5/2", "atom": "Mo1", "which_is": "Mo in F4Mo, bonded to 4 F, and to N of the surface", "atoms_like_it_with_itself": 1, "bond_lengths_ang": {"F": [1.82, 1.83, 1.84, 2.33], "surface N": [1.68]}, "height_over_the_clean_face's_outermost_heavy_atom_ang": 1.9, "binding_energy_eV": {"r²SCAN": null, "HSE06": null, "PBEsol": null}}, {"line": "F 1s", "atom": "F2", "which_is": "F, bonded to Si of the surface", "atoms_like_it_with_itself": 1, "bond_lengths_ang": {"surface Si": [1.57]}, "height_over_the_clean_face's_outermost_heavy_atom_ang": 1.1, "binding_energy_eV": {"r²SCAN": 691.65, "HSE06": 691.58, "PBEsol": 691.63}, "shifts": [{"from": "free MoF6's F bonded to Mo", "eV": {"r²SCAN": -1.49, "HSE06": -1.63, "PBEsol": -1.46}, "initial-state_part_in_r²SCAN_eV": -1.35, "final-state_part_in_r²SCAN_eV": -0.14}], "in_r²SCAN": {"bader_charge_without_and_with_the_hole_e": [-0.84, -0.02], "species'_gain_of_bader_electrons_with_the_hole": 0.15, "correction_for_the_hole's_images_already_included_eV": 1.97}}, {"line": "F 1s", "atom": "F3", "which_is": "F, bonded to Si of the surface", "atoms_like_it_with_itself": 1, "bond_lengths_ang": {"surface Si": [1.61]}, "height_over_the_clean_face's_outermost_heavy_atom_ang": -0.4, "binding_energy_eV": {"r²SCAN": 692.06, "HSE06": 691.97, "PBEsol": 691.96}, "shifts": [{"from": "free MoF6's F bonded to Mo", "eV": {"r²SCAN": -1.08, "HSE06": -1.24, "PBEsol": -1.13}, "initial-state_part_in_r²SCAN_eV": -0.54, "final-state_part_in_r²SCAN_eV": -0.54}], "in_r²SCAN": {"bader_charge_without_and_with_the_hole_e": [-0.87, -0.07], "species'_gain_of_bader_electrons_with_the_hole": 0.15, "correction_for_the_hole's_images_already_included_eV": 1.84}}, {"line": "F 1s", "atom": "F4", "which_is": "F in F4Mo, bonded to Mo, and to Si of the surface", "atoms_like_it_with_itself": 1, "bond_lengths_ang": {"Mo": [2.33], "surface Si": [1.67]}, "height_over_the_clean_face's_outermost_heavy_atom_ang": 1.0, "binding_energy_eV": {"r²SCAN": 692.65, "HSE06": 692.6, "PBEsol": 692.55}, "shifts": [{"from": "free MoF6's F bonded to Mo", "eV": {"r²SCAN": -0.49, "HSE06": -0.61, "PBEsol": -0.55}, "initial-state_part_in_r²SCAN_eV": 0.15, "final-state_part_in_r²SCAN_eV": -0.64}], "in_r²SCAN": {"bader_charge_without_and_with_the_hole_e": [-0.84, -0.06], "species'_gain_of_bader_electrons_with_the_hole": 0.28, "correction_for_the_hole's_images_already_included_eV": 1.96}}, {"line": "F 1s", "atom": "F5", "which_is": "F in F4Mo, bonded to Mo", "atoms_like_it_with_itself": 2, "bond_lengths_ang": {"Mo": [1.83]}, "height_over_the_clean_face's_outermost_heavy_atom_ang": 2.2, "rerun": "So r²SCAN and HSE06 were run again from r²SCAN's own ground state, which stops sooner, with less of that transfer, and those are the values here. Where a transfer is real, the first value may be the better one. PBEsol's correction for the images takes the new dipole too. At first r²SCAN gave 690.78 eV.", "doubt": "Its energy was slow to settle, probably as electrons drifted into a level that the hole pulls down. So every functional's value may include some or all of that transfer, and a measured line may be split, or lie higher. ", "binding_energy_eV": {"r²SCAN": 691.22, "HSE06": 691.24, "PBEsol": 691.12}, "shifts": [{"from": "free MoF6's F bonded to Mo", "eV": {"r²SCAN": -1.92, "HSE06": -1.97, "PBEsol": -1.97}, "initial-state_part_in_r²SCAN_eV": -0.17, "final-state_part_in_r²SCAN_eV": -1.75}], "in_r²SCAN": {"bader_charge_without_and_with_the_hole_e": [-0.55, 0.06], "species'_gain_of_bader_electrons_with_the_hole": 0.51, "range_of_the_like_atoms'_initial-state_shifts_from_this_one_eV": [0.0, 0.1], "correction_for_the_hole's_images_already_included_eV": 2.05}}, {"line": "F 1s", "atom": "F6", "which_is": "F in F4Mo, bonded to Mo", "atoms_like_it_with_itself": 1, "bond_lengths_ang": {"Mo": [1.82]}, "height_over_the_clean_face's_outermost_heavy_atom_ang": 3.7, "rerun": "So r²SCAN and HSE06 were run again from r²SCAN's own ground state, which stops sooner, with less of that transfer, and those are the values here. Where a transfer is real, the first value may be the better one. PBEsol's correction for the images takes the new dipole too. At first r²SCAN gave 691.37 eV.", "doubt": "Its energy was slow to settle, probably as electrons drifted into a level that the hole pulls down. So every functional's value may include some or all of that transfer, and a measured line may be split, or lie higher. ", "binding_energy_eV": {"r²SCAN": 691.86, "HSE06": 691.87, "PBEsol": 691.75}, "shifts": [{"from": "free MoF6's F bonded to Mo", "eV": {"r²SCAN": -1.28, "HSE06": -1.34, "PBEsol": -1.34}, "initial-state_part_in_r²SCAN_eV": 0.42, "final-state_part_in_r²SCAN_eV": -1.7}], "in_r²SCAN": {"bader_charge_without_and_with_the_hole_e": [-0.54, 0.07], "species'_gain_of_bader_electrons_with_the_hole": 0.57, "correction_for_the_hole's_images_already_included_eV": 2.18}}, {"line": "Si 2p3/2", "atom": "Si7", "which_is": "surface Si bonded to 3 N, and to F of the species", "atoms_like_it_with_itself": 3, "bond_lengths_ang": {"N": [1.61, 1.75, 1.79], "species F": [1.67]}, "height_over_the_clean_face's_outermost_heavy_atom_ang": -0.3, "binding_energy_eV": {"r²SCAN": 107.31, "HSE06": 107.35, "PBEsol": 107.18}, "shifts": [{"from": "the substrate's own line", "eV": {"r²SCAN": 0.5, "HSE06": 0.54, "PBEsol": 0.45}, "initial-state_part_in_r²SCAN_eV": 0.32, "final-state_part_in_r²SCAN_eV": 0.18}], "in_r²SCAN": {"bader_charge_without_and_with_the_hole_e": [3.09, 3.09], "range_of_the_like_atoms'_initial-state_shifts_from_this_one_eV": [-0.11, 0.18], "correction_for_the_hole's_images_already_included_eV": 1.84}}, {"line": "N 1s", "atom": "N8", "which_is": "surface N bonded to Si, and to Mo of the species", "atoms_like_it_with_itself": 1, "bond_lengths_ang": {"Si": [1.81], "species Mo": [1.68]}, "height_over_the_clean_face's_outermost_heavy_atom_ang": 1.1, "binding_energy_eV": {"r²SCAN": null, "HSE06": null, "PBEsol": null}}, {"line": "Si 2p3/2", "atom": "Si9", "which_is": "surface Si bonded to 4 N", "atoms_like_it_with_itself": 1, "bond_lengths_ang": {"N": [1.68, 1.71, 1.73, 1.81]}, "height_over_the_clean_face's_outermost_heavy_atom_ang": -0.3, "binding_energy_eV": {"r²SCAN": 107.42, "HSE06": 107.55, "PBEsol": 107.29}, "shifts": [{"from": "the substrate's own line", "eV": {"r²SCAN": 0.61, "HSE06": 0.73, "PBEsol": 0.57}, "initial-state_part_in_r²SCAN_eV": 0.62, "final-state_part_in_r²SCAN_eV": -0.01}], "in_r²SCAN": {"bader_charge_without_and_with_the_hole_e": [3.06, 3.0], "correction_for_the_hole's_images_already_included_eV": 1.87}}, {"line": "Si 2p3/2", "atom": "Si10", "which_is": "surface Si bonded to 4 N", "atoms_like_it_with_itself": 1, "bond_lengths_ang": {"N": [1.69, 1.74, 1.87, 1.93]}, "height_over_the_clean_face's_outermost_heavy_atom_ang": -0.6, "binding_energy_eV": {"r²SCAN": 107.63, "HSE06": 107.83, "PBEsol": 107.49}, "shifts": [{"from": "the substrate's own line", "eV": {"r²SCAN": 0.82, "HSE06": 1.02, "PBEsol": 0.76}, "initial-state_part_in_r²SCAN_eV": 1.12, "final-state_part_in_r²SCAN_eV": -0.3}], "in_r²SCAN": {"bader_charge_without_and_with_the_hole_e": [2.94, 2.59], "correction_for_the_hole's_images_already_included_eV": 1.81}}, {"line": "N 1s", "atom": "N11", "which_is": "surface N bonded to 3 Si", "atoms_like_it_with_itself": 1, "bond_lengths_ang": {"Si": [1.72, 1.74, 1.87]}, "height_over_the_clean_face's_outermost_heavy_atom_ang": -0.4, "binding_energy_eV": {"r²SCAN": 402.54, "HSE06": 402.61, "PBEsol": 402.72}, "shifts": [{"from": "the substrate's own line", "eV": {"r²SCAN": -0.1, "HSE06": -0.05, "PBEsol": -0.09}, "initial-state_part_in_r²SCAN_eV": 0.0, "final-state_part_in_r²SCAN_eV": -0.1}], "in_r²SCAN": {"bader_charge_without_and_with_the_hole_e": [-2.24, -1.69], "correction_for_the_hole's_images_already_included_eV": 1.83}}, {"line": "N 1s", "atom": "N12", "which_is": "surface N bonded to 3 Si", "atoms_like_it_with_itself": 1, "bond_lengths_ang": {"Si": [1.73, 1.78, 1.93]}, "height_over_the_clean_face's_outermost_heavy_atom_ang": -0.4, "binding_energy_eV": {"r²SCAN": 402.7, "HSE06": 402.79, "PBEsol": 402.86}, "shifts": [{"from": "the substrate's own line", "eV": {"r²SCAN": 0.06, "HSE06": 0.14, "PBEsol": 0.05}, "initial-state_part_in_r²SCAN_eV": 0.35, "final-state_part_in_r²SCAN_eV": -0.29}], "in_r²SCAN": {"bader_charge_without_and_with_the_hole_e": [-2.21, -1.67], "correction_for_the_hole's_images_already_included_eV": 1.84}}], "agreement_of_the_functionals": {"shifts_whose_sign_they_agree_on": 8, "shifts_whose_sign_they_disagree_on": 0, "other_shifts_within_0.1_eV_of_zero_in_one_or_more": 2, "their_mean_span": "0.12 eV, or 15% of the shifts' mean size"}, "clean_face's_top_atoms'_binding_energies_in_r²SCAN_eV": ["N bonded to 3 Si, 0.0 Å deep: 404.16", "Si bonded to 3 N, 0.5 Å deep: 107.24", "N bonded to 2 Si, 0.2 Å deep: 401.74", "Si bonded to 4 N, 1.6 Å deep: 106.64", "N bonded to 3 Si, 1.7 Å deep: 402.12", "N bonded to 3 Si, 1.7 Å deep: 402.98"], "structure": {"about": "In Å, with z along the outward normal. The atoms with lines are numbered, and the rest of the species and the slab's nearest atoms follow.", "cell_ang": [[13.158, 0.0, 0.0], [-6.579, 11.395, 0.0], [0.0, 0.0, 21.0]], "atoms": ["Mo1 0.00 0.00 0.00", "F2 3.92 -2.29 -0.90", "F3 1.39 -0.18 -2.39", "F4 0.95 1.91 -0.94", "F5 1.81 -0.22 0.20", "F6 -0.44 -0.42 1.71", "Si7 0.54 2.91 -2.21", "N8 -0.49 -1.35 -0.87", "Si9 -0.13 -2.48 -2.23", "Si10 1.31 -4.49 -2.51", "N11 3.18 -4.53 -2.40", "N12 -0.58 -4.15 -2.37", "F -1.42 1.14 -0.28", "Si 3.16 -2.83 -2.16", "Si 1.91 0.59 -3.71", "N -1.05 3.15 -2.22", "N 1.47 -2.87 -1.91", "N 1.14 -5.59 -3.79", "N -0.64 -1.66 -3.65", "Si 4.11 -5.33 -3.63", "N 1.17 2.13 -3.64", "Si -1.86 -4.42 -3.58", "N 1.37 4.47 -1.95", "N 3.59 0.73 -3.63", "N 1.36 -0.28 -5.10", "Si 0.67 -4.69 -5.15", "N 3.54 -6.92 -3.67", "N 3.63 -2.05 -3.63", "N 5.60 -0.55 -2.22", "N -2.85 -0.70 -2.20", "N 3.81 -4.46 -5.12", "N -1.04 -4.49 -5.13", "Si -2.37 -1.47 -3.62", "N 1.37 -3.09 -5.01", "Si -1.96 3.14 -3.59", "N -2.97 -3.10 -3.57", "Si 0.68 2.94 -5.10"]}, "run_times": ["the ground state of a slab in VASP, in PBEsol and then r²SCAN and then HSE06, with its answer to a field (130 atoms): 1,126 s on 16 vCPUs (AMD EPYC).", "a core hole of a slab in VASP, in PBEsol and then r²SCAN and then HSE06, 12 runs (130 atoms): 915 to 1,556 s each on 16 vCPUs (AMD EPYC, Intel Xeon).", "a core hole of a slab in VASP, in r²SCAN and then HSE06, 2 runs (130 atoms): 1,165 to 1,314 s each on 16 vCPUs (Intel Xeon)."]}